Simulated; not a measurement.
{"material": "amorphous Tm₀.₈Ti₀.₂O₁.₆ on GaN", "family": "amorphous insulators on GaN and silicon carbide", "design": {"channel": "GaN", "host": "Tm", "guest": "Ti", "share": 0.2, "nitrogen": 0}, "what": "one cell of amorphous Tm₀.₈Ti₀.₂O₁.₆", "formula": "Ti8Tm32O64", "method": "Quenched from the melt with the learned potential PET-MAD, which also gave the vibrations, and relaxed with its cell in r²SCAN (our DFT code). The gap with vibrations is from one snapshot, so its difference from the gap at rest is noisy. A gap is at Γ. It passes over one filled level for every 20 anions, and up to as many empty ones that are spread over fewer than ten atoms. The optical permittivity is from r²SCAN in VASP.", "check_against_measurements": {"summary": "Barriers for holes were compared with 18 photoemission values from three groups, mostly of simple oxides on GaN. A change of insulator within one group's values was 0.63 eV off, against 1.03 eV for predicting no change, but among the metal oxides alone it was hardly better than predicting no change. Barriers for electrons failed the same check (1.6 eV off, no better than no change), and oxynitrides, the interface's own dipole and the other properties are unchecked.", "properties": {"barrier for holes": {"bar": "missed, with an error in a change of 0.63 eV, where 0.5 was allowed and predicting no change gives 1.03", "least_change_taken_as_resolved": "0.65 eV"}}, "failed": {"barrier for electrons": "an error in a change of 1.63 eV, against a bar of 0.50 and 1.60 for predicting no change"}}, "known_limit": "Against 12 measured cases on GaN and SiC, ten of this method's conduction edges were within about 0.8 eV, as often high as low. MgO's was about 3 eV too low, and that of an oxide of Al and Ti 1.5 eV too high. So a change in the barrier for electrons between insulators was no better than predicting none. Where our DFT code holds a lanthanide's 4f shell in the core, it uses pslibrary's PAW files with an added f projector. That projector was set by agreement with VASP, so a repeat in VASP isn't wholly independent.", "caveats": ["The learned potential treated Tm as Lu. DFT has Tm with its 4f shell in the core, so the edges leave out any 4f levels.", "By our own rule, a cell is partly crystallised if its cations' strongest Bragg peak is over half a perfect crystal's. Glassy ones have 0.15 to 0.4 of it, and some lie between.", "The hybrid's gaps of these glasses can miss those of real films by about 2 eV either way. Silica's is 9.9 eV against a measured 8.9 (Afanas'ev and Stesmans, 2000), and MgO's barriers on GaN are 2.3 eV for holes and 0.1 for electrons, against a measured 1.2 and 2.8 (Supardan and colleagues, 2019)."], "quench_ps": 14.1, "partly_crystallised": false, "density_g_cm3": 7.996, "optical_permittivity_zz": 4.001, "gap_ev": {"r2scan": 3.794, "hse06": 5.045, "dielectric_dependent_pbe0": 5.813, "dielectric_dependent_pbe0_with_vibrations": 5.249}, "cations": {"Ti": {"anions_around": 5.25, "median_bond_angstrom": 1.908}, "Tm": {"anions_around": 6.688, "median_bond_angstrom": 2.248}}, "largest_force_left_ev_angstrom": 0.035, "structure_from_learned_potential": {"lattice_angstrom": [[11.293, 0.0, 0.0], [0.0, 11.293, 0.0], [0.0, 0.0, 11.293]], "sites_fractional": [["O", 0.6682, 0.9972, 0.6507], ["Tm", 0.5818, 0.1979, 0.2675], ["Tm", 0.5201, 0.0057, 0.5209], ["O", 0.9065, 0.0309, 0.3831], ["Ti", 0.9227, 0.1642, 0.8399], ["O", 0.3242, 0.1439, 0.9232], ["O", 0.3152, 0.9044, 0.1408], ["Ti", 0.0002, 0.6178, 0.6853], ["O", 0.5295, 0.5189, 0.1447], ["O", 0.6494, 0.6359, 0.3333], ["Tm", 0.2176, 0.0051, 0.9983], ["O", 0.5036, 0.269, 0.8737], ["O", 0.4753, 0.5628, 0.9072], ["O", 0.5521, 0.0308, 0.9345], ["Tm", 0.8462, 0.3589, 0.3039], ["Tm", 0.4091, 0.7176, 0.4372], ["O", 0.3799, 0.0465, 0.3599], ["O", 0.7286, 0.8635, 0.9074], ["Tm", 0.3425, 0.2392, 0.7475], ["O", 0.1683, 0.4274, 0.9963], ["O", 0.1513, 0.1762, 0.3971], ["Tm", 0.23, 0.0113, 0.4765], ["O", 0.2128, 0.4214, 0.4422], ["Tm", 0.551, 0.3329, 0.5342], ["O", 0.9845, 0.6066, 0.0261], ["O", 0.0069, 0.7331, 0.2965], ["O", 0.9805, 0.2842, 0.1802], ["O", 0.959, 0.7541, 0.7914], ["O", 0.2259, 0.6582, 0.4846], ["O", 0.9019, 0.2871, 0.4719], ["Tm", 0.4154, 0.6455, 0.0629], ["Tm", 0.8346, 0.3849, 0.631], ["Tm", 0.0276, 0.1087, 0.2614], ["O", 0.9048, 0.5176, 0.7597], ["O", 0.4705, 0.1535, 0.6335], ["O", 0.2086, 0.3513, 0.6908], ["O", 0.3276, 0.666, 0.2616], ["Tm", 0.0986, 0.2812, 0.5547], ["O", 0.9365, 0.3049, 0.9378], ["Tm", 0.621, 0.1408, 0.7665], ["Tm", 0.861, 0.4811, 0.9391], ["O", 0.3722, 0.8854, 0.5444], ["O", 0.6006, 0.2484, 0.0788], ["O", 0.6516, 0.3759, 0.3421], ["O", 0.2216, 0.6629, 0.0451], ["Tm", 0.1705, 0.7941, 0.2133], ["Ti", 0.2872, 0.5037, 0.3189], ["O", 0.5166, 0.7978, 0.0486], ["Tm", 0.8269, 0.692, 0.2439], ["Tm", 0.8982, 0.9079, 0.0022], ["Ti", 0.5671, 0.5062, 0.2996], ["O", 0.682, 0.4863, 0.5742], ["Tm", 0.7879, 0.8622, 0.7249], ["Tm", 0.0489, 0.5787, 0.4182], ["O", 0.939, 0.6927, 0.5502], ["Tm", 0.2814, 0.5052, 0.6135], ["O", 0.0806, 0.12, 0.8983], ["O", 0.6965, 0.4688, 0.8464], ["Tm", 0.8104, 0.1088, 0.5322], ["Tm", 0.5642, 0.5692, 0.7298], ["O", 0.4525, 0.2646, 0.389], ["O", 0.188, 0.1164, 0.6341], ["O", 0.4436, 0.4116, 0.6637], ["O", 0.1747, 0.1302, 0.1403], ["Tm", 0.0997, 0.2611, 0.0282], ["Tm", 0.11, 0.7363, 0.9027], ["O", 0.6545, 0.0736, 0.4107], ["O", 0.1606, 0.6316, 0.7378], ["Ti", 0.1209, 0.5414, 0.0874], ["O", 0.768, 0.8379, 0.1304], ["O", 0.1274, 0.9367, 0.332], ["Tm", 0.8, 0.2281, 0.072], ["Ti", 0.6276, 0.8996, 0.0278], ["Tm", 0.3016, 0.2201, 0.2852], ["Ti", 0.4759, 0.157, 0.9984], ["Tm", 0.0708, 0.9906, 0.7176], ["Tm", 0.7609, 0.9799, 0.2731], ["O", 0.8916, 0.0506, 0.1154], ["O", 0.766, 0.1694, 0.8868], ["O", 0.442, 0.521, 0.4074], ["O", 0.0233, 0.4781, 0.5799], ["Tm", 0.7505, 0.6515, 0.5013], ["O", 0.597, 0.0016, 0.17], ["O", 0.944, 0.2097, 0.6878], ["Tm", 0.5835, 0.4198, 0.9836], ["O", 0.4119, 0.6555, 0.6345], ["O", 0.9083, 0.9588, 0.6057], ["O", 0.4183, 0.1356, 0.1556], ["O", 0.4992, 0.8554, 0.3385], ["Ti", 0.4397, 0.9582, 0.2325], ["O", 0.1294, 0.88, 0.5764], ["O", 0.2042, 0.8813, 0.8241], ["O", 0.8694, 0.5406, 0.3595], ["O", 0.7015, 0.2466, 0.6268], ["Tm", 0.2672, 0.7817, 0.6606], ["O", 0.3206, 0.3981, 0.2122], ["O", 0.7961, 0.813, 0.3828], ["Tm", 0.9779, 0.8653, 0.4488], ["O", 0.0796, 0.8641, 0.0467], ["O", 0.6806, 0.7188, 0.6599], ["O", 0.7688, 0.1898, 0.2518], ["O", 0.9102, 0.9965, 0.8335], ["O", 0.7693, 0.4219, 0.0931], ["O", 0.1282, 0.5319, 0.2491]]}, "structure_after_r2scan": {"lattice_angstrom": [[11.29, -0.123, -0.475], [-0.123, 11.246, 0.296], [-0.475, 0.296, 11.171]], "sites_fractional": [["O", 0.687, 0.9977, 0.6463], ["Tm", 0.5977, 0.2089, 0.2642], ["Tm", 0.5337, 0.9891, 0.5173], ["O", 0.913, 0.0276, 0.3836], ["Ti", 0.9316, 0.1631, 0.8371], ["O", 0.3423, 0.1353, 0.9161], ["O", 0.3203, 0.9085, 0.1524], ["Ti", 0.0011, 0.6033, 0.6981], ["O", 0.5059, 0.4956, 0.1323], ["O", 0.6739, 0.6178, 0.2903], ["Tm", 0.2171, 0.0169, 0.0013], ["O", 0.5283, 0.2545, 0.8611], ["O", 0.439, 0.5218, 0.8826], ["O", 0.5575, 0.0167, 0.9162], ["Tm", 0.8638, 0.3721, 0.2866], ["Tm", 0.3803, 0.7191, 0.463], ["O", 0.3993, 0.0688, 0.3652], ["O", 0.7251, 0.8569, 0.896], ["Tm", 0.3581, 0.231, 0.7389], ["O", 0.0756, 0.4807, 0.992], ["O", 0.1694, 0.1898, 0.3922], ["Tm", 0.2481, 0.026, 0.4848], ["O", 0.2243, 0.4351, 0.4631], ["Tm", 0.5481, 0.335, 0.5303], ["O", 0.9686, 0.6567, 0.0703], ["O", 0.0169, 0.7359, 0.3131], ["O", 0.9821, 0.2763, 0.1643], ["O", 0.9371, 0.7043, 0.8187], ["O", 0.2083, 0.679, 0.5338], ["O", 0.9258, 0.2815, 0.4602], ["Tm", 0.3962, 0.6173, 0.0223], ["Tm", 0.8412, 0.3987, 0.5812], ["Tm", 0.0294, 0.1113, 0.2632], ["O", 0.8938, 0.4906, 0.7429], ["O", 0.4817, 0.1531, 0.612], ["O", 0.2155, 0.3434, 0.722], ["O", 0.2399, 0.6279, 0.3062], ["Tm", 0.1102, 0.2841, 0.5578], ["O", 0.9286, 0.3051, 0.922], ["Tm", 0.6363, 0.1329, 0.7572], ["Tm", 0.872, 0.5117, 0.9337], ["O", 0.3757, 0.8897, 0.5612], ["O", 0.6138, 0.2403, 0.0731], ["O", 0.6605, 0.3724, 0.3457], ["O", 0.2177, 0.6656, 0.0714], ["Tm", 0.1651, 0.8065, 0.2201], ["Ti", 0.3068, 0.4744, 0.3354], ["O", 0.5068, 0.7651, 0.9993], ["Tm", 0.8507, 0.676, 0.2277], ["Tm", 0.8928, 0.9065, 0.0078], ["Ti", 0.5682, 0.5017, 0.2893], ["O", 0.6666, 0.4909, 0.5655], ["Tm", 0.7988, 0.8488, 0.723], ["Tm", 0.0693, 0.579, 0.4291], ["O", 0.9392, 0.6929, 0.5677], ["Tm", 0.2736, 0.5119, 0.6648], ["O", 0.0882, 0.1387, 0.9015], ["O", 0.6905, 0.5164, 0.8623], ["Tm", 0.8229, 0.1064, 0.5256], ["Tm", 0.5737, 0.5704, 0.7095], ["O", 0.4301, 0.3427, 0.3466], ["O", 0.21, 0.1281, 0.6364], ["O", 0.4426, 0.4082, 0.6507], ["O", 0.1742, 0.1405, 0.1348], ["Tm", 0.0985, 0.2912, 0.0243], ["Tm", 0.0995, 0.7387, 0.9241], ["O", 0.6557, 0.0636, 0.3947], ["O", 0.1629, 0.6387, 0.7731], ["Ti", 0.1037, 0.5482, 0.132], ["O", 0.76, 0.8257, 0.1244], ["O", 0.1382, 0.9457, 0.3388], ["Tm", 0.8102, 0.2245, 0.0633], ["Ti", 0.6204, 0.8741, 0.0093], ["Tm", 0.3019, 0.2169, 0.2621], ["Ti", 0.4955, 0.1393, 0.9909], ["Tm", 0.0762, 0.0087, 0.7176], ["Tm", 0.7623, 0.9693, 0.2647], ["O", 0.8864, 0.0415, 0.1261], ["O", 0.7805, 0.1371, 0.8903], ["O", 0.4552, 0.5628, 0.3847], ["O", 0.0536, 0.4791, 0.5998], ["Tm", 0.7492, 0.6593, 0.4818], ["O", 0.5851, 0.9755, 0.152], ["O", 0.9608, 0.1857, 0.6783], ["Tm", 0.587, 0.4166, 0.9761], ["O", 0.4106, 0.661, 0.6506], ["O", 0.9142, 0.9484, 0.6066], ["O", 0.4306, 0.139, 0.1513], ["O", 0.486, 0.8534, 0.3602], ["Ti", 0.447, 0.9658, 0.2399], ["O", 0.1401, 0.9021, 0.5876], ["O", 0.1957, 0.8891, 0.8404], ["O", 0.8667, 0.5255, 0.4145], ["O", 0.7154, 0.2503, 0.6129], ["Tm", 0.2666, 0.7927, 0.6864], ["O", 0.2337, 0.4112, 0.1923], ["O", 0.8076, 0.8061, 0.369], ["Tm", 0.9895, 0.8629, 0.4569], ["O", 0.0813, 0.8806, 0.0548], ["O", 0.6742, 0.7266, 0.6332], ["O", 0.7788, 0.1964, 0.2501], ["O", 0.9312, 0.9823, 0.8368], ["O", 0.7815, 0.426, 0.0872], ["O", 0.0143, 0.5004, 0.2546]]}, "run_times": ["r²SCAN and HSE06 on the channel's crystal in our DFT code (4 atoms): 11 s on 16 vCPUs (Intel Xeon).", "melt, quench and vibrations of the glass with PET-MAD, 6 runs (104 atoms): 790 to 1,657 s each on 4 vCPUs (AMD EPYC, Intel Xeon).", "r²SCAN relaxation of the glass in our DFT code, 6 runs (104 atoms): 150 to 540 s each on 16 vCPUs (AMD EPYC, Intel Xeon).", "levels of the glass in our DFT code, once with HSE06 and twice with dielectric-dependent PBE0, 6 runs (104 atoms): 313 to 542 s each on 16 vCPUs (AMD EPYC, Intel Xeon).", "melt and quench of the insulator on the channel with PET-MAD, 10 runs (281 atoms): 773 to 3,051 s each on 16 vCPUs (AMD EPYC, Intel Xeon).", "r²SCAN relaxation of the stack in our DFT code, 10 runs (371 atoms): 393 to 1,721 s each on 16 vCPUs (AMD EPYC, Intel Xeon)."]}